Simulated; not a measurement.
{"formula": "AgH3C5O3S", "space_group": "P-1", "property": "barrier to an ion's migration", "of": {"ion": "Ag", "charge": 1, "mechanism": "interstitial", "path": "the easiest"}, "method": {"name": "a search for hops in the learned potential PET-MAD, which gave no path to be calculated in r²SCAN", "program": "UPET 0.3.1 and ASE 3.30", "known_error": "For insulators' own interstitials we have compared only four barriers with measurements, and plain r²SCAN was 0.2 to 0.4 eV too low for F in three fluorites, and 0.06 for Ag in AgBr."}, "notes": ["Within one search, any second potential only recalculates the energies, with no atom moved, and its figures aren't given here.", "The remaining notes are on the crystal's structure and ground state.", "r²SCAN puts Cu's and Ag's filled d levels too high, so such a compound's gap is typically 0.6 to 1.1 eV too narrow, and can close."], "structure": {"cell": {"a": 5.16, "b": 7.613, "c": 7.702, "alpha": 94.37, "beta": 106.73, "gamma": 94}, "sites": [["Ag", "2i", 0.205, 0.2636, 0.4026], ["H", "2i", 0.3083, 0.4316, 0.9767], ["H", "2i", 0.4026, 0.7066, 0.763], ["H", "2i", 0.4575, -0.0069, 0.2986], ["C", "2i", 0.0156, 0.2096, 0.8893], ["C", "2i", 0.0781, 0.9619, 0.0782], ["C", "2i", 0.2453, 0.3016, 1.0053], ["C", "2i", 0.3219, 0.0576, 0.1932], ["C", "2i", 0.4027, 0.2258, 0.1576], ["O", "2i", -0.0045, 0.5224, 0.3002], ["O", "2i", 0.1302, 0.8173, 0.4638], ["O", "2i", 0.432, 0.6797, 0.3145], ["S", "2i", 0.1493, 0.6937, 0.3122]], "relaxed_in": "r²SCAN", "starting_structure": "a measured one from the Crystallography Open Database"}, "values": {"barrier_eV": null}, "ground_state": {"method": "r²SCAN", "program": "dft", "energy_above_hull_meV_per_atom": 251, "magnetic_order": "none"}, "notes_on_the_results": {"notes": ["No barrier is given, since in the learned potential PET-MAD the atoms round the interstitial rearrange too far for it to be followed from site to site, which can be a sign that the crystal itself is unstable. That rests on structures that the potential relaxed and DFT didn't."]}, "run_times": {"this_property": ["The learned potential PET-MAD, relaxations and nudged elastic bands for an interstitial's hops, unfinished (53 atoms): 3.4 min on 16 vCPUs (AMD EPYC)."]}}